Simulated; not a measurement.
{"formula": "SrSO4", "space_group": "Pnma", "property": "the elastic constants, and the bulk, shear and Young's moduli, in a hybrid", "method": {"name": "small strains in a hybrid, starting from the crystal as relaxed in r²SCANh", "program": "dft", "run_in": "r²SCANh", "in_general": "The crystal is strained slightly along each independent direction, in the hybrid that relaxed it and its own magnetic order. Each cell's atoms are relaxed on a coarse k-mesh, and r²SCAN's change of stress on a fine one corrects for that, except in a magnetic or correlated insulator, or where a strain nearly closes r²SCAN's gap. The moduli are Hill's means at 0 K. The DFT code relaxes the crystal and each strained cell's atoms, and gives the stresses. Our own scripts combine them and fit the constants."}, "values": {"bulk_modulus_in_GPa": null, "shear_modulus_in_GPa": null, "Young's_modulus_in_GPa": null}, "structure": {"cell": {"a": 8.339, "b": 5.348, "c": 6.869}, "sites": [["Sr", "4c", 0.1837, 0.25, 0.1571], ["S", "4c", 0.0629, 0.25, 0.6839], ["O", "4c", 0.1949, 0.25, 0.5419], ["O", "4c", 0.4059, 0.25, 0.9097], ["O", "8d", 0.078, 0.0256, 0.8098]], "relaxed_in": "r²SCANh", "starting_structure": "a measured one from the Crystallography Open Database"}, "notes_on_the_results": {"notes": ["There are no elastic constants in r²SCANh. The strained cells are first relaxed in r²SCAN, from the hybrid's structure. There a strain of about 1% moves atoms by up to 0.17 Å, too far for the stresses to be taken as linear in it. So in that functional, and at that lattice, the crystal is very soft along that motion, or unstable."]}, "run_times": {"this_calculation": ["r²SCAN relaxation in a fixed cell for the elastic constants, 7 runs (24 atoms, 72 k-points): from 27 s (6 steps) to 94 s (16 steps) on 16 vCPUs, summing to 5.2 min."]}}